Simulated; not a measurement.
{"formula": "YPd4P2", "space_group": "Cmmm", "property": "optical response and colour of a metal", "method": {"name": "r²SCAN", "program": "dft", "known_error": "In our tests on 21 metals, its reflectance near 633 nm missed the measured one by 4 percentage points in the median, but by 19 to 28 in copper, TiN and AuAl₂, and in an earlier test by 38 in VN."}, "notes": ["The spectrum is that of independent particles, without local fields or spin–orbit coupling. The free electrons' damping isn't calculated, but taken as 0.1 eV. The transitions between bands are smeared by 0.1 eV, and their lifetimes, which would smooth peaks and dips, are left out.", "A reflectance is a flat surface's at normal incidence, and the colour is that of its mirror reflection in daylight. They and ε are means over polarisations. The film is free-standing and has that mean ε, and the sunlight is AM1.5G. The sphere is far smaller than the wavelength, and a value for a range is a mean over photon energy.", "The lowest plasmon is taken as the first energy at which ε₁ rises through zero with an ε₂ under 2, or under 5 if that zero is sharp. The strongest peak of energy loss can lie far higher. Over 8 eV ε₁ often grazes zero, so the plasmon can be many eV wide, and another zero could have counted. Its energy hasn't been tested against measurement."], "caution": "The crystal's structure or ground state is in some doubt; see the notes after the results.", "structure": {"cell": {"a": 4.121, "b": 13.056, "c": 4.159}, "sites": [["Y", "2a", 0, 0, 0], ["Pd", "4i", 0, 0.3296, 0], ["Pd", "4j", 0, 0.1743, 0.5], ["P", "4j", 0, 0.415, 0.5]], "relaxed_in": "r²SCAN", "starting_structure": "a calculated one from the Alexandria database"}, "values": {"unscreened_plasma_energy_of_free_electrons_eV": 4.53, "least_unscreened_plasma_energy_over_polarisations_eV": 4.34, "polarisation_of_plasmon_and_onset": "none, as they are those of the mean ε", "lowest_plasmon_eV": 14.11, "interband_onset_eV": null, "reflectance_percent": {"450 nm": 46, "550 nm": 52, "633 nm": 56, "650 nm": 56}, "permittivity_at_633_nm": {"ε1": -3.9, "ε2": 15}, "interband_ε2": {"0.5 eV": 61, "0.75 eV": 46, "1 eV": 30, "1.25 eV": 27, "1.5 eV": 21, "2 eV": 15, "3 eV": 11, "5 eV": 5.2}, "plasmonic_quality_−ε1/ε2_at_633_nm": 0.25, "colour_CIELAB": {"L*": 77, "a*": 1, "b*": 6, "C*": 6}, "sunlight_absorbed_by_an_opaque_piece_percent": 41, "daylight_through_a_10_nm_film_percent": 31, "width_of_hyperbolic_range_eV": 0.0, "absorption_of_a_small_sphere_in_water_um2_per_um3": {"400 to 700 nm": 20, "700 to 1350 nm": 5.8}, "mean_interband_ε2_from_800_to_2500_nm": 35}, "ground_state": {"method": "r²SCAN", "program": "dft", "energy_above_hull_meV_per_atom": 40, "magnetic_order": "none"}, "notes_on_the_results": {"notes": ["The free electrons' plasma energy is 4.53 eV (4.6 along a, 4.3 along b and 4.6 along c). The mean ε₁ first rises through zero at 4.24 eV, but with an ε₂ of 5.8 that is too damped to count as a plasmon. The lowest zero that is sharp, or has little loss, is the plasmon at 14.11 eV.", "The mean ε₂ of the transitions between bands is already over 1 at 0.3 eV, the lowest energy that is looked at, so no onset is given. A clear window, in which it stays under 1 just above the plasmon, is looked for only where the plasmon lies under 5 eV.", "At 633 nm, by axis, ε is −1.6 + 13i along a, −9.8 + 14i along b and −0.21 + 19i along c. Depending on the polarisation, it reflects 49% along a, 65% along b and 53% along c, a contrast of 16 points.", "Between 0.5 and 5 eV, a small sphere of it in water absorbs with its most prominent peak at 4.68 eV, where its cross-section for each volume is 58 μm² per μm³ and ε is 0.16 + 5.2i for the polarisation that absorbs most. The sphere's plasmon needs ε₁ near −3.5 and a small ε₂.", "From 7.07 eV to 7.73 eV, ε₁ is negative for one polarisation and positive for another, and that is the widest of several such stretches. But to count as hyperbolic it has to be larger in size than ε₂ in both, and no such range is 0.05 eV wide. Within that stretch it comes nearest at 7.51 eV, where ε is 0.71 + 5.9i along a, −0.69 + 5.8i along b and 0.51 + 5.3i along c.", "The remaining notes are on the crystal's structure and ground state.", "The crystal lies 40 meV per atom above another structure of this formula, one built by analogy with a form of CePt₄P₂, in space group Pnma."]}, "run_times": {"this_property": ["r²SCAN single point with independent-particle optics (7 atoms, 576 k-points, 108 bands, k·p interpolation between the k-points): 2.6 min on 4 vCPUs (Intel Xeon)."]}}